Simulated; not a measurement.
{"formula": "Ba2Mg2Al15", "space_group": "R-3m", "property": "orbital make-up of the electronic states", "method": {"name": "r²SCAN, with Löwdin's projections of the states", "program": "our DFT code", "known_error": "In our tests on 61 crystals, our DFT code and VASP agreed within 0.05 eV on a centre and 1 point on a share nine times in ten, but another choice of orbitals often changes a share by 10 to 60% of itself, and typically moves a centre by 0.1 eV, or by 0.3 for an early metal's d and 0.7 for a metal's p."}, "notes": ["Our DFT code projects the states on free atoms' orbitals, made orthogonal by Löwdin's method, and our own script averages over energy, so counts and shares are approximate.", "A shell's centre is the mean energy of the middle 80% of its filled states, over all its element's atoms, and its marks are the means around their 10% and 90% points. Its count includes its share of the bonds, so a formally empty shell has one too.", "Energies are from the Fermi level, and states are counted down to −17 eV. A shell may have gaps between its marks, so its centre is a mean and needn't be a level. Weight in a distant band can pull a mark far out, and the centre too.", "Densities of states are of both spins, and are converged to about 5%, except beside narrow peaks and in dips. Those at the Fermi level are averaged over about 0.1 eV, so beside a steep edge they take in its tail.", "The rest of the states lies in shells that aren't named, such as most elements' outer s, or in no orbital, as between the atoms. Most metals' empty p shells aren't projected on, so their neighbours' counts and shares take in part of that weight.", "The empty d shell of Ba is projected on for the shares, and not for the counts.", "The d shell of Ba is wide enough to take in part of the neighbours' states, so its weight at the Fermi level can be too high.", "These states are calculated without spin–orbit coupling, which would split Ba 5p."], "values": {"filled_shells": {"Ba 5p": {"electrons_per_atom": 5.9, "centre_eV": -13.58, "lower_mark_eV": -13.7, "upper_mark_eV": -11.9}, "Al 3p": {"electrons_per_atom": 2.3, "centre_eV": -3.66, "lower_mark_eV": -8.0, "upper_mark_eV": -0.7}}, "states_at_the_fermi_level_per_eV_per_atom": 0.36, "mean_states_per_eV_per_atom_in_ranges_from_the_fermi_level": {"−1.5 to 0 eV": 0.37, "−0.3 to 0 eV": 0.4, "0 to 0.3 eV": 0.38, "0 to 1.5 eV": 0.42}, "shares_at_the_fermi_level_percent": {"Al 3p": 59, "Ba 5d": 11, "the rest": 30}, "states_at_the_fermi_level_per_eV_per_atom_of_its_element": {"Ba 5d": 0.37, "Al 3p": 0.27}}, "structure": {"cell": {"a": 9.65, "c": 14.173}, "sites": [["Ba", "6c", 0, 0, 0.344], ["Mg", "6c", 0, 0, 0.1016], ["Al", "9d", 0.5, 0, 0.5], ["Al", "18f", 0.2851, 0, 0], ["Al", "18h", 0.1661, 0.8339, 0.4874]], "relaxed_in": "r²SCAN", "starting_structure": "a calculated one from the Alexandria database"}, "ground_state": {"method": "r²SCAN", "program": "our DFT code", "energy_above_hull_meV_per_atom": 29, "magnetic_order": "none"}, "notes_on_the_results": {"notes": ["Within 1.5 eV of the Fermi level the density of states, per eV and atom and averaged over about 0.1 eV, is highest (0.49) at +0.75 eV. Within 1.5 eV of the Fermi level it is lowest (0.28) at −1.25 eV."]}, "run_times": {"this_property": ["Our DFT code, r²SCAN single point with density of states, 2 runs (19 atoms, 5×5×5 k-mesh, 9×9×9 k-mesh for the density of states): 17 to 19 s each on 16 vCPUs (AMD EPYC).", "Of these, the runs added for the analysis of the shells (methods run: r²SCAN) used 5.1 vCPU-minutes.", "Of these, the runs added for the analysis of the Fermi level (methods run: r²SCAN) used 4.5 vCPU-minutes.", "A calculation may also rest on runs that weren't added for it."]}}